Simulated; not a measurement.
{"formula": "Hg3HfS2Cl6", "space_group": "P2_1/c", "property": "spin–orbit splittings at the band edges", "method": {"name": "r²SCAN with spin–orbit coupling", "program": "dft", "known_error": "In our tests on 11 semiconductors with no atom heavier than tellurium, r²SCAN's split-off energies were typically 5% under the measured ones (in Carrier and Wei, arXiv:cond-mat/0403409), while its gaps are usually too narrow, and its spin splittings have had only one test against measurement (Sakano et al., arXiv:1205.3005)."}, "notes": ["The bands, and so the gap, were made self-consistent with spin–orbit coupling, with no atom moved.", "The crystal has an inversion, which with time reversal keeps every level twofold, so no band's spins are split.", "Coordinates of k are in the reciprocal axes of the conventional cell.", "The remaining notes are on the crystal's structure and ground state.", "The gap of a halide in r²SCAN+rVV10 is typically 25 to 35% too narrow, by our tests."], "values": {"r²SCAN_gap_without_the_coupling_eV": 3.26, "r²SCAN_gap_with_the_coupling_eV": 3.25, "valence_top_at": "near k = (0.1, 0, −0.27)", "conduction_bottom_at": "Γ", "valence_spin_splitting_meV": 0, "valence_spin_splitting_coefficient_α_eV_Å": 0, "conduction_spin_splitting_meV": 0, "conduction_spin_splitting_coefficient_α_eV_Å": 0}, "structure": {"cell": {"a": 6.52, "b": 7.34, "c": 12.931, "beta": 92.33}, "sites": [["Hg", "2a", 0, 0, 0], ["Hg", "4e", 0.0075, 0.1966, 0.2635], ["Hf", "2d", 0.5, 0, 0.5], ["S", "4e", 0.1639, 0.5433, 0.6689], ["Cl", "4e", 0.1758, 0.6425, 0.9402], ["Cl", "4e", 0.3552, 0.0557, 0.669], ["Cl", "4e", 0.3706, 0.2076, 0.9341]], "relaxed_in": "r²SCAN+rVV10", "starting_structure": "a calculated one from the Materials Cloud three-dimensional crystals database, as copied in the data set Massive Atomic Diversity"}, "ground_state": {"method": "r²SCAN+rVV10", "program": "dft", "energy_above_hull_meV_per_atom": 0, "magnetic_order": "none"}, "notes_on_the_results": {"notes": ["Without the coupling, neither edge is a threefold level that lies clear of the other bands, so no split-off energy is given."]}, "run_times": {"this_property": ["r²SCAN single point, 2 runs (24 atoms): 19 s (18 k-points) and 36 s (72 k-points) on 4 vCPUs (Intel Xeon 6975P-C).", "r²SCAN single point with band energies (24 atoms, 18 k-points, bands at 58 k-points): 24 s on 16 vCPUs (AMD EPYC).", "r²SCAN single point with band energies, 2 runs (24 atoms, 18 k-points): 24 s (bands at 15 k-points) and 25 s (bands at 20 k-points) on 4 vCPUs.", "r²SCAN+SOC single point with band energies (24 atoms, 18 k-points, with a search for the band edges over many further k-points): 35 s on 16 vCPUs (AMD EPYC).", "Together these used 23 vCPU-minutes."]}}